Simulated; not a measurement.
{"formula": "Ru2CrAl", "space_group": "P4/mmm", "property": "Mössbauer parameters", "of": {"nucleus": "99Ru"}, "method": {"name": "r²SCAN", "program": "dft", "known_error": "In our tests its isomer shifts missed 11 measured ones by 0.06 mm/s on average, of a range of 1.9."}, "notes": ["The parameters are for atoms at rest. Velocities are for the γ ray of 89.4 keV. The coupling is eQVzz, for the excited level's tabulated quadrupole moment Q of +231 mb (Stone, IAEA, INDC(NDS)-0833, 2021).", "The hyperfine field rests on the calculated magnetic order, leaves out its orbital and dipolar parts, which can be as large, and isn't given as a value. In our tests on two oxides, with parallel spins, it was 0.9 and 2.9 times the measured one.", "The isomer shift is against Ru metal, from the density at the nucleus by a straight line that is fitted to the measured shifts of 11 sites. Four of those are complex ions, which we calculated in salts of our own choice. We haven't compared this nucleus's calculated couplings with measured ones.", "The gradients are those of the magnetic state, whose order, uneven filling of the orbitals or slight distortion can give a site a gradient or an asymmetry that the structure's symmetry forbids.", "The remaining notes are on the crystal's structure and ground state.", "r²SCAN can give a metal moments that are too large, or that the real one lacks, and can choose the wrong order."], "caution": "The crystal's structure or ground state is in some doubt; see the notes after the results.", "values": {"sites": {"Ru": {"isomer_shift_mm_per_s": -0.16, "quadrupole_coupling_mm_per_s": 0.05, "Vzz_1e21_V_per_m2": 0.61, "asymmetry": 0, "Vzz_axis": "along c", "contact_hyperfine_field_T": null}}}, "structure": {"cell": {"a": 2.951, "c": 6.018}, "sites": [["Ru", "2g", 0, 0, 0.2467], ["Cr", "1c", 0.5, 0.5, 0], ["Al", "1d", 0.5, 0.5, 0.5]], "relaxed_in": "r²SCAN", "starting_structure": "a calculated one from the Open Quantum Materials Database"}, "ground_state": {"method": "r²SCAN", "program": "dft", "energy_above_hull_meV_per_atom": 0, "magnetic_order": "antiferromagnetic", "kind_of_order_is_decided_in_this_method": false}, "notes_on_the_results": {"notes": ["At Ru the calculation gives a contact hyperfine field of size 6.4 T.", "By Löwdin's projections, Ru's d orbitals hold 7.44 electrons, and dxy + dx²−y² − (dxz + dyz)/2 − dz² is 0.00, with z along the axis of Vzz. These counts move charge from anions to cations, so they compare only between sites with like neighbours, and to about 0.03 electron. A positive imbalance makes Vzz more positive, but uneven p orbitals, which aren't counted, often outweigh it.", "The remaining notes are on the crystal's structure and ground state.", "The magnetic order is undecided, since the lowest states are too close to rank with confidence."]}, "run_times": {"this_property": ["r²SCAN single point with electric field gradients, 2 runs (8 atoms, spin-polarised): 18 s (1,800 k-points) and 31 s (3,920 k-points) on 16 vCPUs (AMD EPYC).", "r²SCAN single point (8 atoms, 2,048 k-points, spin-polarised): 23 s on 16 vCPUs (AMD EPYC).", "Together these used 19 vCPU-minutes."]}}